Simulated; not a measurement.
{"formula": "PtTeSe4", "space_group": "C2/m", "property": "point defect", "of": {"defect": "Pt vacancy"}, "method": {"name": "HSE06 supercell at one k-point, with the atoms held where r²SCAN+rVV10 left them after a search in PBEsol, and corrected for its size", "program": "VASP 6.6.1, with our DFT code for the band gap and the permittivities, and pydefect 0.10.1 for the correction"}, "notes": ["At a charge of −2 or above, the vacancy's holes can bond the anions around it in many ways. So further starting structures brought those anions together, or moved one towards the empty site. The most promising new structures, if any, were also relaxed in r²SCAN+rVV10, and count where it finds them clearly lower. A still lower one isn't ruled out.", "The remaining notes are on the crystal's structure and ground state.", "Without spin–orbit coupling, a narrow gap in r²SCAN+rVV10 of a compound of Sb, Te, Hg or Tl can be too wide as well as too narrow."], "caution": "Some of these results are doubtful; see the notes after them.", "values": {"host_band_gap_eV": 0.43, "stable_charges": [0], "transition_levels": []}, "structure": {"cell": {"a": 12.075, "b": 3.797, "c": 6.588, "beta": 101.02}, "sites": [["Pt", "2a", 0, 0, 0], ["Te", "2d", 0, 0.5, 0.5], ["Se", "4i", 0.1329, 0, 0.3474], ["Se", "4i", 0.3791, 0, 0.0923]], "relaxed_in": "r²SCAN+rVV10", "starting_structure": "a calculated one from the Open Quantum Materials Database"}, "ground_state": {"method": "r²SCAN+rVV10", "program": "our DFT code", "energy_above_hull_meV_per_atom": 63, "magnetic_order": "none"}, "notes_on_the_results": {"notes": ["Charges from +2 to −4 were calculated, in a supercell of 48 atoms whose images lie 10.1 Å apart. There, at one mean-value k-point, away from Γ, VASP relaxed 48 defect structures with PBEsol, and then, with r²SCAN+rVV10, the best at each charge that the defect held. A relaxation stops, often at its first step in the second functional, once it is predicted to gain under 4 meV more in the first or 8 meV in the second, and that gain is counted. One that runs out of steps may have up to 50 meV left. The size correction (after Kumagai and Oba) uses a static permittivity of 13 to 63 by axis, from our DFT code's perturbation theory with r²SCAN. That functional gives this crystal a direct gap of only 0.40 eV, so the permittivity is a rough one, from a coarse k-mesh that avoids the points of high symmetry.", "VASP then ran HSE06 on five of the defect's structures and on the perfect cell, with the atoms held. Those are the states that were stable in r²SCAN or might become so, and the hybrid hasn't tested any other charge. The valence-band top is the perfect cell's highest level, moved by r²SCAN's step from its k-point to the true top, and the gap of 0.4 eV is HSE06's by our DFT code. These values leave out spin–orbit coupling, which widens the ground state's gap by 0.02 eV.", "The defect is neutral at every Fermi level, with no level found in the gap. No positive state was found to be stable in the gap. No negative state was found to be stable in the gap (though the crossing (0/−2) lies only 0.07 eV inside the conduction band).", "Counting from the valence-band top, the study from r²SCAN+rVV10's energies, in the same gap, has (0/−4) at 0.33 eV.", "At a charge of 0, one Se atom nearby moves 2.3 Å, into the empty site, and then has 4 Se at 2.56 to 2.81 Å.", "At a charge of 0 it has in effect become Se on Pt's site beside a vacancy of Se. No barrier to that change was calculated, so a plain vacancy may persist, with other levels. Only the nearest neighbours are listed, so longer bonds may be left out.", "The remaining notes are on the crystal's structure and ground state.", "The crystal's relaxation began in space group P-1 with 6 atoms in the primitive cell, and ended within 0.03 Å of the higher symmetry of space group C2/m."], "on_the_method": {"known_error": "This sort of defect wasn't checked systematically, but donors' levels deeper than 0.1 eV were 0.3 eV from measured ones on average, and anion vacancies' 0.5 eV."}}, "run_times": {"this_property": ["Our DFT code, r²SCAN single point, 2 runs (6 atoms): 6 s (72 k-points) and 15 s (288 k-points) on 4 vCPUs (AMD EPYC).", "Our DFT code, r²SCAN single point with band energies (6 atoms, 160 k-points, bands at 390 k-points): 10 s on 16 vCPUs (AMD EPYC).", "Our DFT code, r²SCAN single point with band energies, 2 runs (6 atoms, 160 k-points): 14 s (bands at 91 k-points) and 14 s (bands at 90 k-points) on 4 vCPUs (AMD EPYC).", "Our DFT code, HSE06 single point with band energies, 3 runs (6 atoms, 112 k-points): from 3.0 min (bands at 9 k-points) to 4.0 min (bands at 14 k-points) on 16 vCPUs (AMD EPYC), summing to 10 min.", "Our DFT code, HSE06 single point (6 atoms, 112 k-points): 87 s on 16 vCPUs (AMD EPYC).", "Our DFT code, r²SCAN single point with band energies (6 atoms, 128 k-points, bands at 4 k-points): 10 s on 4 vCPUs (AMD EPYC).", "Our DFT code, r²SCAN DFPT permittivity and Born charges with their ground state (6 atoms, 72 k-points): 91 s on 16 vCPUs (AMD EPYC).", "Our DFT code, r²SCAN DFPT Γ-point phonons with their ground state (6 atoms, 72 k-points): 4.5 min on 16 vCPUs (AMD EPYC).", "pydefect, finite-size charge corrections, 47 runs: 2 to 4 s each on 4 vCPUs, summing to 1.8 min.", "Its runs, timed or not, include those on the perfect crystal, and the semilocal search for the defect's structures."]}}